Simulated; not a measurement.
{"formula": "Co2ZnSn", "space_group": "Fm-3m", "property": "Mössbauer parameters", "of": {"nucleus": "119Sn"}, "method": {"name": "r²SCAN", "program": "dft", "known_error": "In our tests its isomer shifts missed 27 measured ones by 0.12 mm/s on average, and its splittings were typically a quarter off, and too large for tin(II)."}, "notes": ["The parameters are for atoms at rest. Velocities are for the γ ray of 23.87 keV. The splitting has the sign of eQVzz, for the excited level's tabulated quadrupole moment Q of −132 mb (Stone, IAEA, INDC(NDS)-0833, 2021).", "The hyperfine field rests on the calculated magnetic order, leaves out its orbital and dipolar parts, and isn't given as a value. At Sb in Pd₂MnSb it was 15% too large (Phys. Rev. C 13, OSTI 7362589).", "The isomer shift is against CaSnO₃ or SnO₂, from the density at the nucleus by a straight line that is fitted to the measured shifts of 27 sites. How well it ranks similar crystals hasn't been tested.", "Spin–orbit coupling is left out, which can move the gradients at and beside Sn. In our tests it moved some heavy elements' by next to nothing, and Bi's in Bi₂Se₃ by over half.", "The gradients are those of the magnetic state, whose order, uneven filling of the orbitals or slight distortion can give a site a gradient or an asymmetry that the structure's symmetry forbids.", "The remaining notes are on the crystal's structure and ground state.", "r²SCAN puts the magnetic metals Cr, Fe and Co too low in energy beside many of their compounds, so one that has been made can seem unstable, most of all where that element is among its competing phases. r²SCAN puts grey tin, the reference for Sn, about 0.1 eV per atom too far below white tin, the metal (against the real difference in Mehl et al., arXiv:2010.07168). So a metal's formation energy can be about 0.1 eV too high for each Sn atom, as our fit to measured intermetallics also finds, with a wide scatter. That changes its energy above the hull only where elemental Sn is a competing phase.", "r²SCAN can give a metal moments that are too large, or that the real one lacks, and can choose the wrong order."], "caution": "The crystal's structure or ground state is in some doubt; see the notes after the results.", "structure": {"cell": {"a": 5.963}, "sites": [["Co", "8c", 0.25, 0.25, 0.25], ["Zn", "4a", 0, 0, 0], ["Sn", "4b", 0.5, 0.5, 0.5]], "relaxed_in": "r²SCAN", "starting_structure": "a calculated one from the Alexandria database"}, "values": {"sites": {"Sn": {"isomer_shift_mm_per_s": 1.26, "quadrupole_splitting_mm_per_s": -0.16, "Vzz_1e21_V_per_m2": 1.89, "asymmetry": 0, "Vzz_axis": "along ⟨100⟩", "contact_hyperfine_field_T": null}}}, "ground_state": {"method": "r²SCAN", "program": "dft", "energy_above_hull_meV_per_atom": 117, "magnetic_order": "antiferromagnetic"}, "notes_on_the_results": {"notes": ["At Sn the calculation gives a contact hyperfine field of zero.", "By Löwdin's projections, Sn's valence shell holds 1.43 s and 3.41 p electrons, of which the p orbital along the axis of Vzz holds 1.12 electrons, and the two across it 1.14 each on average. These counts move charge from anions to cations, so they compare only between sites with like neighbours, and to about 0.03 electron. In our tests an imbalance of under 0.2 electron followed the gradient poorly. In a few test crystals an s electron was worth about +3.6 mm/s of shift, and a p electron −0.4.", "The structure's symmetry would allow no gradient at Sn, but the magnetic order, or a distortion too slight to be shown, breaks that symmetry.", "The remaining notes are on the crystal's structure and ground state.", "In its magnetic order, a distortion strains the crystal by up to 2.4%, which is averaged out in the structure that is given."]}, "run_times": {"this_property": ["r²SCAN single point with electric field gradients, 2 runs (8 atoms, spin-polarised): 36 s (1,694 k-points) and 76 s (3,872 k-points) on 16 vCPUs (AMD EPYC).", "r²SCAN single point (8 atoms, 768 k-points, spin-polarised): 73 s on 4 vCPUs (AMD EPYC).", "Together these used 35 vCPU-minutes."]}}